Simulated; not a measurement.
{"formula": "As2S3", "space_group": "P-1", "property": "point defect", "of": {"defect": "As on S's site", "site": ["S", "2i", 0.4986, 0.1182, 0.7556]}, "method": {"name": "HSE06 supercell at one k-point, with the atoms held where r²SCAN+rVV10 left them after a search in PBEsol, and corrected for its size", "program": "VASP 6.6.1, with our DFT code for the band gap and the permittivities, and pydefect 0.10.1 for the correction", "known_error": "This sort of defect wasn't checked systematically, but donors' levels deeper than 0.1 eV were 0.3 eV from measured ones on average, and anion vacancies' 0.5 eV."}, "notes": ["Only the nearest neighbours are listed, so longer bonds may be left out.", "The remaining notes are on the crystal's structure and ground state.", "A real form can lie above another if it is made at high pressure or temperature. DFT can also misrank two forms, as r²SCAN puts rutile above anatase, and hcp Co above bcc.", "The gap in r²SCAN+rVV10 is typically 20 to 30% too narrow, by our tests."], "caution": "Some of these results are doubtful; see the notes after them.", "structure": {"cell": {"a": 5.759, "b": 8.807, "c": 10.266, "alpha": 77.9, "beta": 76.19, "gamma": 89.85}, "sites": [["As", "2i", 0.0648, 0.1369, 0.3318], ["As", "2i", 0.1881, 0.8271, 0.1626], ["As", "2i", 0.3766, 0.6764, 0.8339], ["As", "2i", 0.3911, 0.3616, 0.6723], ["S", "2i", 0.0543, 0.2759, 0.6262], ["S", "2i", 0.0985, 0.0804, 0.1213], ["S", "2i", 0.2475, 0.4236, 0.881], ["S", "2i", 0.2427, 0.3802, 0.2523], ["S", "2i", 0.311, 0.7761, 0.6228], ["S", "2i", 0.4986, 0.1182, 0.7556]], "relaxed_in": "r²SCAN+rVV10", "starting_structure": "a measured one from the Crystallography Open Database"}, "values": {"host_band_gap_eV": 2.64, "stable_charges": [1, 0, -1], "transition_levels": [{"charges": "+1/0", "above_valence_band_eV": 0.79, "below_conduction_band_eV": 1.84}, {"charges": "0/-1", "above_valence_band_eV": 1.51, "below_conduction_band_eV": 1.13}]}, "ground_state": {"method": "r²SCAN+rVV10", "program": "our DFT code", "energy_above_hull_meV_per_atom": 6, "magnetic_order": "none"}, "notes_on_the_results": {"notes": ["Charges from +1 to −1 were calculated, in a supercell of 60 atoms whose images lie 10.5 Å apart. There, at one mean-value k-point, away from Γ, VASP relaxed ten defect structures with PBEsol, and then, with r²SCAN+rVV10, the best at each charge that the defect held. A relaxation stops, often at its first step in the second functional, once it is predicted to gain under 4 meV more in the first or 8 meV in the second, and that gain is counted. One that runs out of steps may have up to 50 meV left. The size correction (after Kumagai and Oba) uses a static permittivity of 5.6 to 9.5 by axis. Of three sites it is on the one that is lowest at a charge of −1, by 0.01 and 0.02 eV in PBEsol. Its other charges were started only there, and on another site its levels may differ. Of the six sites that S has, only three were calculated.", "VASP then ran HSE06 on three of the defect's structures and on the perfect cell, with the atoms held. Those are the states that were stable in r²SCAN or might become so, and the hybrid hasn't tested any other charge. The valence-band top is the perfect cell's highest level, moved by r²SCAN's step from its k-point to the true top, and the gap of 2.6 eV is HSE06's by our DFT code.", "As the Fermi level rises through the gap, the defect's charge goes from +1 to 0, then −1. (+1/0) lies 0.79 eV above the valence-band top and 1.84 eV below the conduction-band bottom. (0/−1) lies 1.51 eV above the valence-band top and 1.13 eV below the conduction-band bottom.", "Counting from the valence-band top, the study from r²SCAN+rVV10's energies, in the same gap, has (+1/0) at 0.76 eV; (0/−1) at 1.43 eV.", "At a charge of −1, it has 2 As at 2.40 to 2.48 Å, where S had 2 As at 2.27 Å, and lies 0.6 Å off the site. At a charge of 0, with one unpaired electron and 68% of the atoms' spin on one As, it has 2 As at 2.44 Å, where S had 2 As at 2.27 Å, and lies 0.3 Å off the site. At a charge of +1, it has 1 S at 2.35 Å and 2 As at 2.51 to 2.55 Å, where S had 2 As at 2.27 Å, and lies 0.7 Å off the site, and one S atom has moved 1.2 Å towards the defect's site.", "HSE06 often makes so wide a gap too narrow, by a few tenths of an eV or, in the widest, by over 2 eV, so levels may lie further from one edge or both than is given, and one just inside the true gap may be missed.", "The remaining notes are on the crystal's structure and ground state.", "The crystal lies 6 meV per atom above another structure of this formula, a measured one (COD 9008211) in space group P2_1/c."]}, "run_times": {"this_property": ["Our DFT code, r²SCAN single point (20 atoms, 24 k-points): 14 s on 4 vCPUs (AMD EPYC).", "Our DFT code, r²SCAN single point (20 atoms, 84 k-points): 11 s on 16 vCPUs (AMD EPYC).", "Our DFT code, r²SCAN single point with band energies, 4 runs (20 atoms): from 8 s (24 k-points, bands at 30 k-points) to 17 s (24 k-points, bands at 85 k-points) on 16 vCPUs (AMD EPYC), summing to 44 s.", "Our DFT code, HSE06 single point with band energies (20 atoms, 24 k-points, bands at 3 k-points): 2.2 min on 32 vCPUs (AMD EPYC).", "Our DFT code, r²SCAN DFPT Γ-point phonons, permittivity and Born charges with their ground state (20 atoms, 36 k-points, further k-points of its own for the field's response): 1.7 min on 16 vCPUs (AMD EPYC).", "pydefect, finite-size charge corrections, 11 runs: 2 to 3 s each on 4 vCPUs, summing to 24 s.", "Its runs, timed or not, include those on the perfect crystal, and the semilocal search for the defect's structures."]}}